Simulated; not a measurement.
{"formula": "AgZn2Ga8", "space_group": "P-1", "property": "relaxed structure and formation energy", "method": {"name": "r²SCAN", "program": "dft", "known_error": "On alloys and other crystals with few anions or none in our tests, it missed measured formation enthalpies by 0.05 eV per atom and volumes by 1.5% on average. Its competing phases and elements may have used any of our builds. Put on one zero, their energies agreed within 0.13 meV per atom in nine of ten, but about one magnetic run in fifty ended in another state."}, "notes": ["DFT took every step of the relaxation. No distortion of lower symmetry was looked for, except any that an order of spins or orbitals brings, so the crystal may be unstable against one.", "The hull is built from a list of measured and predicted phases of these elements, in the same method. Most of those were relaxed by a learned potential and then loosely by DFT, which in a few left the potential's cell as it was.", "In our tests the cohesive energies of 22 transition metals missed by 0.4 eV per atom on average, and a compound carries its elements' errors in proportion.", "The states at the Fermi level are averaged over about 0.1 eV.", "A label such as Ga1 counts that element's sites, in the structure's order.", "The formation energy is relative to fcc Ag, hcp Zn and α-Ga.", "Our list of phases has no other structure of this formula, so none was compared."], "caution": "Some of these results are doubtful; see the notes after them.", "values": {"formation_energy_eV_per_atom": 0.086, "energy_above_hull_meV_per_atom": 99, "cohesive_energy_eV_per_atom": 2.51, "band_gap_eV": 0.0, "states_at_fermi_level_per_eV_per_atom": 0.31, "unenhanced_sommerfeld_coefficient_mJ_per_K2_per_mol_of_atoms": 0.73, "density_g_per_cm3": 6.84, "volume_Å3_per_atom": 17.57, "magnetic_order": "none", "dimensions_of_bonding": 3, "is_polar": false, "nearest_neighbours_Å": {"Zn–Ga": 2.61, "Ga–Ga": 2.69, "Ag–Ga": 2.71}, "neighbours": {"Ag": "12 Ga (10 at 2.71 to 2.96 and 2 at 3.34 Å) [distorted cuboctahedron]", "Zn": "8 Ga at 2.61 to 2.96 Å and 2 Zn at 2.70 and 2.78 Å", "Ga1": "6 Ga (5 at 2.69 to 2.90 and 1 at 3.26 Å), 3 Zn (1 at 2.74, 1 at 2.83 and 1 at 2.96 Å) and 1 Ag at 2.90 Å", "Ga2": "2 Zn at 2.61 and 2.65 Å, 5 Ga at 2.69 to 2.99 Å and 1 Ag at 2.96 Å", "Ga3": "3 Zn (1 at 2.62, 1 at 2.72 and 1 at 2.87 Å), 6 Ga at 2.69 to 3.01 Å and 2 Ag at 2.71 and 3.34 Å", "Ga4": "8 Ga at 2.69 to 3.32 Å and 2 Ag at 2.75 and 2.83 Å"}, "lowest_mixture_of_other_formulas": [{"formula": "Ga", "share_of_atoms": 0.727}, {"formula": "AgZn2", "space_group": "Fd-3m", "share_of_atoms": 0.273, "formation_energy_eV_per_atom": -0.048, "structure_is_by_analogy": true}], "energy_above_that_mixture_meV_per_atom": 99, "lower_form_from_a_second_start": {"space_group": "P-1", "cell": {"a": 4.194, "b": 5.944, "c": 8.346, "alpha": 97.62, "beta": 84.15, "gamma": 104.52}, "sites": [["Ag", "1a", 0, 0, 0], ["Zn", "2i", 0.3039, 0.1329, 0.4926], ["Ga", "2i", -0.0135, 0.7134, 0.233], ["Ga", "2i", 0.395, 0.4836, 0.325], ["Ga", "2i", 0.1656, 0.8286, 0.7041], ["Ga", "2i", 0.4058, 0.6974, 0.9766]]}}, "structure": {"cell": {"a": 4.115, "b": 6.203, "c": 8.334, "alpha": 108.34, "beta": 96.01, "gamma": 102.86}, "sites": [["Ag", "1a", 0, 0, 0], ["Zn", "2i", 0.3002, 0.1565, 0.5189], ["Ga", "2i", 0.0722, 0.7374, 0.2277], ["Ga", "2i", 0.3003, 0.4095, 0.3208], ["Ga", "2i", 0.2968, 0.9062, 0.7205], ["Ga", "2i", 0.395, 0.6722, 0.9566]], "relaxed_in": "r²SCAN", "before_relaxation": {"source": "a calculated one from the Alexandria database", "space_group": "P-1", "cell": {"a": 4.138, "b": 6.47, "c": 8.27, "alpha": 110.16, "beta": 94.81, "gamma": 101.58}, "sites": [["Ag", "1a", 0, 0, 0], ["Zn", "2i", 0.2818, 0.1608, 0.5281], ["Ga", "2i", 0.0639, 0.744, 0.2054], ["Ga", "2i", 0.2146, 0.4495, 0.3577], ["Ga", "2i", 0.3457, 0.9087, 0.7243], ["Ga", "2i", 0.4272, 0.6555, 0.9299]]}}, "notes_on_the_results": {"notes": ["The crystal's relaxation moved far from the starting structure.", "Started from a learned potential's guess instead, DFT relaxes the crystal into another form, with space group P-1 and 18.10 Å³ per atom, which is 10 meV per atom lower, and which the energy above the hull doesn't count.", "Neighbours in that form: Ag has 8 Ga at 2.64 to 2.75 Å. Zn has 2 Zn at 2.57 and 2.64 Å and 7 Ga (6 at 2.59 to 2.76 and 1 at 3.19 Å). Ga1 has 6 Ga at 2.61 to 3.23 Å, 2 Zn at 2.65 and 3.19 Å and 1 Ag at 2.74 Å. Ga2 has 2 Zn at 2.59 and 2.67 Å and 6 Ga at 2.61 to 3.10 Å. Ga3 has 3 Zn (2 at 2.61 and 1 at 2.76 Å), 5 Ga at 2.62 to 3.23 Å and 1 Ag at 2.64 Å. Ga4 has 5 Ga at 2.64 to 3.03 Å and 2 Ag at 2.69 and 2.75 Å.", "The other values and the later notes are of the crystal, and not of that form.", "No moments survive from a start with parallel spins."]}, "run_times": {"relaxation_and_ground_state": ["The learned potential PET-MAD, first guess at the structure, which DFT may not use (11 atoms): 19 s on 4 vCPUs (AMD EPYC).", "r²SCAN single point, 2 runs (11 atoms, spin-polarised): 18 s (48 k-points) and 18 s (60 k-points) on 4 vCPUs (AMD EPYC).", "r²SCAN single point, 6 runs (11 atoms): from 7 s (168 k-points, light settings) to 23 s (480 k-points) on 16 vCPUs (AMD EPYC), summing to 82 s.", "r²SCAN relaxation, 5 runs (11 atoms): from 20 s (96 k-points, 11 steps) to 63 s (480 k-points, 8 steps) on 16 vCPUs (AMD EPYC), summing to 3.2 min.", "r²SCAN single point with band energies (11 atoms, 264 k-points, bands at 644 k-points): 30 s on 16 vCPUs (AMD EPYC).", "Together these used 85 vCPU-minutes."]}}